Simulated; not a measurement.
{"formula": "AgCd2AlO4", "space_group": "I-42m", "property": "point defect", "of": {"defect": "F on O's site"}, "method": {"name": "r²SCAN supercell at one k-point, searched from several starting structures in PBEsol, corrected for its size, and set against HSE06's band edges", "program": "VASP 6.6.1, with our DFT code for the band edges and the permittivity, and pydefect 0.10.1 for the correction"}, "notes": ["Charges from +1 to −1 were calculated, in a supercell of 64 atoms whose images lie 10.2 Å apart. There, at one mean-value k-point, away from Γ, VASP relaxed nine defect structures with PBEsol, and then, with r²SCAN, the best at each charge that the defect held. A relaxation stops, often at its first step in the second functional, once it is predicted to gain under 4 meV more in the first or 8 meV in the second, and that gain is counted. One that runs out of steps may have up to 50 meV left. The size correction (after Kumagai and Oba) uses a static permittivity of 9.7 to 19.1 by axis.", "Only the nearest neighbours are listed, so longer bonds may be left out.", "The remaining notes are on the crystal's structure and ground state.", "r²SCAN puts Cu's and Ag's filled d levels too high, so such a compound's gap is typically 0.8 to 1.5 eV too narrow, and can close."], "caution": "Some of these results are doubtful; see the notes after them.", "structure": {"cell": {"a": 5.116, "c": 8.756}, "sites": [["Ag", "2a", 0, 0, 0], ["Cd", "4d", 0, 0.5, 0.25], ["Al", "2b", 0, 0, 0.5], ["O", "8i", 0.2011, 0.2011, 0.3854]], "relaxed_in": "r²SCAN", "starting_structure": "a calculated one from the Alexandria database"}, "values": {"host_band_gap_eV": 1.36, "stable_charges": [1, 0], "transition_levels": [{"charges": "+1/0", "above_valence_band_eV": 1.34, "below_conduction_band_eV": 0.02, "kind": "shallow donor"}], "formation_energy_with_fermi_level_at_valence_band_top_eV": {"+1": -0.66, "0": 0.68}, "formation_energy_with_fermi_level_in_mid_gap_eV": 0.02, "growth_for_these_energies": {"chemical_potentials_from_elements_at_0_K_eV": {"F": -2.95, "O": -0.92}, "in_equilibrium_with": ["the phases into which the crystal would decompose, in its place", "elemental Ag", "solid CdO from the Materials Project", "solid AgAlO₂ from the Materials Project", "solid Al₂O₃ from the Materials Project", "solid Cd₄OF₆ from the Materials Project"]}}, "ground_state": {"method": "r²SCAN", "program": "our DFT code", "energy_above_hull_meV_per_atom": 93, "magnetic_order": "none"}, "notes_on_the_results": {"notes": ["Aligned by the mean electrostatic potential, HSE06's valence-band top lies 0.81 eV below r²SCAN's, and its conduction-band bottom 0.30 eV above r²SCAN's, whose gap is 0.25 eV with the supercell's settings. Unless it is said below, a deep level stays put while those edges move, so its depth changes by that edge's shift.", "The level (+1/0) is shallow: no deeper state of its electron was found by a search that began in PBEsol, and a hydrogen-like model with a calculated band mass of 0.24 free-electron masses binds it by roughly 0.022 eV.", "At a charge of +1, it has 1 Al at 1.78 Å, where O had 1 Al at 1.77 Å, 2 Cd at 2.19 Å and 1 Ag at 2.38 Å (of which 1 Ag is now 2.84 Å away and 2 Cd are now 2.41 Å away).", "By these energies the crystal can't form from O₂ at 1000 K and 1 bar (−1.10 eV for O), so, of the growths that its competing phases allow, the one that needs the least of that gas is taken, whether or not it is the best. These energies put the crystal 93 meV per atom above its competing phases of other formulas, so it is taken as level with them, which narrows the chemical potentials' range or fixes them.", "At a charge of −1 the extra electrons spread widely from each of the search's usual starting structures that settled in PBEsol, whose conduction band lies too low. So three distorted starting structures were relaxed again at a k-point where that band lies 0.91 eV higher. None gave a settled structure with those electrons localised in the gap. A DX centre isn't ruled out.", "With the Fermi level less than 0.66 eV above the valence-band top its energy is below zero, so it would form until it had pushed the Fermi level back. No growth is in equilibrium with so unstable a crystal. Its own atoms' chemical potentials are on average 0.09 eV higher than those that are used, and one element's may be many times that, which would shift the formation energies, but not the levels."], "on_the_method": {"known_error": "Twenty donors' levels were 0.15 eV from measured ones on average, but the seven deeper than 0.1 eV were 0.4 off and the worst 1.4; formation energies were 0.5 eV off for Schottky and Frenkel pairs, nearly all in halides, and a like calculation of neutral oxygen vacancies was 0.8 eV off."}}, "run_times": {"this_property": ["Our DFT code, r²SCAN single point (8 atoms, 75 k-points): 6 s on 4 vCPUs (AMD EPYC).", "Our DFT code, HSE06 single point with band energies (8 atoms, 147 k-points, bands at 2 k-points): 8.9 min on 16 vCPUs (AMD EPYC).", "Our DFT code, r²SCAN single point with band energies (8 atoms, 6×6×6 k-mesh, bands at 4 k-points): 7 s on 4 vCPUs (AMD EPYC).", "Our DFT code, r²SCAN DFPT Γ-point phonons, permittivity and Born charges with their ground state (8 atoms, 300 k-points, 9×9×9 k-mesh for the density and further k-points of its own for the field's response): 67 s on 16 vCPUs (AMD EPYC).", "Our DFT code, r²SCAN DFPT Γ-point phonons with their ground state (8 atoms, 12×12×12 k-mesh): 79 s on 16 vCPUs (AMD EPYC).", "pydefect, finite-size charge corrections, 8 runs: 2 to 3 s each on 4 vCPUs (AMD EPYC), summing to 23 s.", "Its runs, timed or not, include those on the perfect crystal, and any on an element, but not those behind its hull of competing phases."]}}